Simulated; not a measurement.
{"subject": "A step of wet etching: the Si–H bond of SiH₂(SiH₃)–H, attacked in water by H₂O₂ with HCl, as an oxidant, with 3 further water molecules", "context": "The cluster is a free molecule that stands for one site of silicon, with no lattice to hold it. The etchant is met in the SC-2 clean. Clusters and etchants are crossed systematically, so this needn't be a workable etch, and one step's rate isn't a film's etch rate.", "cluster_smiles": "[SiH3][SiH2:1][H:2]", "etchant_smiles": "[OH:3][OH:4].Cl", "numbered_atoms": "1 is the centre, 2 leaves it, and 3 or an atom like it attacks, and parts from 4. Protons on N, O, S and halogens are free to move, so the names are of the starting forms.", "total_charge": 0, "method": {"search": "A learned potential (OrbMol-v2), with a correction for the solvent that we fitted to DFT, searched at random for the complexes, intermediates and saddles, with protons passing directly or by way of the other molecules. It kept only paths on which the named etchant breaks the named bond, though a water may bind the centre too, and which leave the cluster's other bonds whole. So an attack by another of the molecules, on another bond or on a capping group may be faster. Most of that search ran on a quicker network that we taught to copy the potential, which then refined the lowest. A further search sought only a 1,2-shift, in which the oxidant's O binds one end of the bond, and the other end moves on to it as the oxidant splits. All structures are closed shells, so no path by way of radicals, or of the solid's own electrons and holes, was searched.", "structures_and_vibrations": "B3LYP-D4 in PySCF, in a C-PCM continuum of water with SMD's radii (but at least 2 Å for metals), then converged the lowest candidates, followed each saddle downhill to both its ends by relaxations in short steps, and gave the vibrations, by differences of its forces. Its basis is def2-SVP on H to F, and def2-TZVP on heavier atoms without the main groups' f functions, with diffuse functions on N, chalcogens and halogens. Every structure, vibration and energy here is from DFT or beyond. ", "energies": "Final energies are single points by PySCF, in the def2-TZVPD basis with density fitting, in SMD's continuum of water at 25 °C, with SMD18's radii for Br and I and at least 2 Å for each metal. Elements past Kr have def2's scalar-relativistic core potentials, and there is no other relativity, no spin–orbit coupling and no counterpoise correction. The second continuum is C-PCM, with 1.2 times the van der Waals radii (1.32 Å for H, and at least 2.4 Å for metals) and no surface tensions. The values in a vacuum are on the same structures. There most ions with two or more negative charges don't bind their last electrons, which only the basis holds in. CCSD(T) is a composite estimate of its basis limit in a vacuum, with ωB97M-V's solvation energy added: Hartree–Fock in quadruple zeta, MP2's correlation extrapolated from triple and quadruple zeta (both by PySCF), and Psi4's DLPNO-CCSD(T) less its local MP2 in triple zeta, with its normal cut-offs, but for a tight one on pairs and looser ones on triples. The bases are jun-cc-pV(n+d)Z for H, B to F and Al to Cl, cc-pwCVnZ for the d block, and aug-cc-pwCVnZ less its highest diffuse shell for the heavier p block, with core potentials from Cu on. The d block's outer cores and the heavier p block's d shells are correlated, and other cores are frozen. On 14 small reactions of ours, the local approximation was 0.014 eV (0.6% of their mean size) from canonical CCSD(T) on average, and at most 0.04 eV (3%), and bound every complex a little too weakly.", "charges_and_bond_orders": "Charges, Wiberg's bond orders (both in intrinsic atomic orbitals) and frontier levels are ωB97M-V's in SMD. Atoms are numbered by their lines in that point's own structure, and angles are in degrees.", "free_energies": "A free energy adds to each method's energy the zero-point and thermal terms of a rigid rotor and harmonic oscillator, with Grimme's free-rotor entropy for soft modes, at 1 mol/L. Each state is the lowest arrangement that was found for it, with no symmetry number or entropy of conformers, so values are for one bond. Changes of conformer and of hydrogen bonds, the moves of protons away from an intermediate's centre or within the reactants' and products' complexes, and a metal's uptake of water are all taken to be fast.", "barriers_and_rates": "The barrier is the largest rise in free energy along the path, from the separate reactants, their complex, or any intermediate that is reached before that rise's top. B3LYP-D4, with estimated thermal terms, judges which minima off the path are so reached. But where such a minimum seemed deep enough to raise the barrier, and its way in lay within about 30 kJ/mol of that top, ωB97M-V at 25 °C settles it for all methods. Every method's barrier is along the path that is lowest by ωB97M-V, which needn't be its own lowest. Rates are Eyring's, with no tunnelling or recrossing. The continuum is that of pure water at 25 °C at every temperature, which is a rough stand-in for a hot or concentrated bath, and its own entropy is counted in the energy. Bringing molecules together costs a gas's entropy here, so a barrier from the separate reactants probably grows too fast with temperature, by roughly 15 kJ/mol in 100 K, and these rates give no reliable activation energy."}, "known_errors": "These calculations missed their check against measurements, in every method. On 31 measured rates of molecules in water, ωB97M-V's barriers are 13 kJ/mol (17%) off on average, which is over a hundredfold in rate. It orders 49 of 53 clearly different pairs of molecules' rates rightly, but its differences are about as far off as the measured ones are large. Against 19 etch rates of Si, Ge and their compounds, each taken as one site's barrier, it's 27 kJ/mol (30%) off, and orders only 16 of 21 clear pairs rightly, so it doesn't predict selectivities. Its 22 activation energies are 30 kJ/mol (51%) too low on average. No molecule tested an oxidation, fluoride's attack on Si, or any bond of Si or Ge but Si–O, and nothing tested HfO₂, ZrO₂, a low-k film or any III–V compound but AlN. For Si–Si and Si–H bonds, ωB97M-V's barriers are 4 kJ/mol (5%) off on average against five etch rates of silicon, in baths with no oxidant. In our oxidations by peroxides, ωB97M-V is on average 14 kJ/mol (about 12% of the barrier) above CCSD(T) at 100 highest saddles whose O–O is over 1.7 Å, by up to 49, but on average level with it at 292 shorter ones. So a barrier with a long O–O is probably too high, and its choice between two mechanisms with unlike O–O lengths is unreliable. The products' complex is the lowest oxidised form that was found, which may lie further steps beyond the last saddle. In our own tests, three new searches in place of the one, with an earlier and less thorough way of following them up, moved 102 barriers by 4 kJ/mol (6%) on average, 13 of them by over 10, and by at most 26. Converging and vibrating the structures again in a triple-zeta basis on every atom moved 21 smaller cases' barriers by 1.2 kJ/mol (1.4%) on average, and by at most 4. The forces leave out the grid's response. Adding it, on a finer grid, moved 34 structures' free energies by 0.3 kJ/mol on average (0.4% of a typical barrier), and by at most 3.", "separate_reactants": {"about": "The zero of every level is the cluster alone at 1 mol/L, and the etchant together with its waters at 1 mol/L, each in the continuum. That leaves out the coming together of Cl⁻, H₃O⁺ and H₂O₂ from a dilute bath, whose free energy is +42 kJ/mol by ωB97M-V at 1 mol/L, from three waters round each.", "cluster": {"centre": "Si2", "centre's_charge": 0.39, "centre's_neighbours": [{"atoms": "Si2–H6", "group": "H, which leaves", "length_ang": 1.487, "bond_order": 0.96, "charge": -0.13}, {"atoms": "Si2–Si1", "group": "SiH₃", "length_ang": 2.348, "bond_order": 1.01, "charge": 0.39, "angle_from_the_leaving_atom": 110}, {"atoms": "Si2–H7", "group": "H", "length_ang": 1.487, "bond_order": 0.96, "charge": -0.13, "angle_from_the_leaving_atom": 109}, {"atoms": "Si2–H8", "group": "H", "length_ang": 1.487, "bond_order": 0.96, "charge": -0.13, "angle_from_the_leaving_atom": 109}], "highest_filled_eV": -10.248, "lowest_empty_eV": 1.155}, "etchant_with_its_waters": {"molecules": "H₂O₂ + Cl⁻ + H₃O⁺ + 2 H₂O", "highest_filled_eV": -9.955}}, "mechanism": "oxidation in one step", "lowest_path_found": [{"point": "the reactants' complex", "molecules": "Si₂H₆ + H₂O₂ + Cl⁻ + H₃O⁺ + 2 H₂O", "free_energy_at_25_C_kJ_per_mol": {"ωB97M-V": 29.5, "PBE0-D3(BJ)": 29.7, "r²SCAN-D4": 30.3, "LC-ωPBE-D3(BJ)": 29.2, "CCSD(T)": 31.8, "ωB97M-V in C-PCM": 34.3}, "energy_without_thermal_terms_by_ωB97M-V_kJ_per_mol": -17.9, "centre": "Si2", "centre's_charge": 0.39, "centre's_neighbours": [{"atoms": "Si2–H3", "group": "H, which leaves", "length_ang": 1.485, "bond_order": 0.96, "charge": -0.14}, {"atoms": "Si2–Si1", "group": "SiH₃", "length_ang": 2.347, "bond_order": 1.01, "charge": 0.39, "angle_from_the_leaving_atom": 112}, {"atoms": "Si2–H13", "group": "H", "length_ang": 1.489, "bond_order": 0.95, "charge": -0.13, "angle_from_the_leaving_atom": 108}, {"atoms": "Si2–H14", "group": "H", "length_ang": 1.485, "bond_order": 0.97, "charge": -0.13, "angle_from_the_leaving_atom": 109}]}, {"point": "saddle 1", "what": "Between the two ends of its descents, Si2–O5 forms, H3–O4 forms, Si2–H3 breaks, O4–O5 breaks and H19 moves from O7 to O4.", "unstable_mode_per_cm": "802i", "that_mode_mostly_changes": ["Si2–H3", "O4–O5", "Si2–O5"], "free_energy_at_25_C_kJ_per_mol": {"ωB97M-V": 145.0, "PBE0-D3(BJ)": 121.4, "r²SCAN-D4": 88.5, "LC-ωPBE-D3(BJ)": 166.5, "CCSD(T)": 131.4, "ωB97M-V in C-PCM": 143.4}, "energy_without_thermal_terms_by_ωB97M-V_kJ_per_mol": 106.6, "centre": "Si2", "centre's_charge": 0.46, "centre's_neighbours": [{"atoms": "Si2–H3", "group": "H, which leaves", "length_ang": 1.578, "bond_order": 0.65, "charge": -0.03}, {"atoms": "Si2–Si1", "group": "SiH₃", "length_ang": 2.352, "bond_order": 0.99, "charge": 0.41, "angle_from_the_leaving_atom": 108}, {"atoms": "Si2–O5", "group": "OH(O)", "length_ang": 2.915, "bond_order": 0.12, "charge": -0.39, "hydrogen_bonds_accepted": 0, "angle_from_the_leaving_atom": 11}, {"atoms": "Si2–H13", "group": "H", "length_ang": 1.488, "bond_order": 0.94, "charge": -0.12, "angle_from_the_leaving_atom": 102}, {"atoms": "Si2–H14", "group": "H", "length_ang": 1.48, "bond_order": 0.96, "charge": -0.11, "angle_from_the_leaving_atom": 106}], "other_changing_bonds": [{"atoms": "O4–O5", "length_ang": 1.74, "bond_order": 0.64}, {"atoms": "O4–H19", "length_ang": 1.04, "bond_order": 0.63}, {"atoms": "O7–H19", "length_ang": 1.502, "bond_order": 0.21}]}, {"point": "the products' complex", "molecules": "Si₂H₆O + Cl⁻ + H₃O⁺ + 3 H₂O", "free_energy_at_25_C_kJ_per_mol": {"ωB97M-V": -402.1, "PBE0-D3(BJ)": -401.5, "r²SCAN-D4": -401.2, "LC-ωPBE-D3(BJ)": -404.5, "CCSD(T)": -413.1, "ωB97M-V in C-PCM": -402.5}, "energy_without_thermal_terms_by_ωB97M-V_kJ_per_mol": -458.3, "centre": "Si2", "centre's_charge": 0.86, "centre's_neighbours": [{"atoms": "Si2–H3", "group": "H(O), which leaves", "length_ang": 2.285, "bond_order": 0, "charge": 0.36}, {"atoms": "Si2–Si1", "group": "SiH₃", "length_ang": 2.353, "bond_order": 0.97, "charge": 0.34}, {"atoms": "Si2–O5", "group": "OH", "length_ang": 1.67, "bond_order": 0.73, "charge": -0.89, "hydrogen_bonds_accepted": 1}, {"atoms": "Si2–H13", "group": "H", "length_ang": 1.488, "bond_order": 0.91, "charge": -0.17}, {"atoms": "Si2–H14", "group": "H", "length_ang": 1.484, "bond_order": 0.93, "charge": -0.15}]}], "barrier": {"at_25_C_kJ_per_mol": {"ωB97M-V": 145.0, "PBE0-D3(BJ)": 121.4, "r²SCAN-D4": 88.5, "LC-ωPBE-D3(BJ)": 166.5, "CCSD(T)": 131.4, "ωB97M-V in C-PCM": 143.4}, "range_over_the_methods_kJ_per_mol": 78.0, "that_range_as_percent_of_ωB97M-V's_barrier": 54, "by_ωB97M-V_it_runs": "from the separate reactants to saddle 1", "its_parts_by_ωB97M-V_kJ_per_mol": {"energy_in_a_vacuum": 71.4, "the_continuum": 35.1, "zero_point_energy": -6.6, "thermal_enthalpy": 2.7, "minus_T_times_entropy": 42.4}, "the_same_rise_by_the_structures'_B3LYP-D4_kJ_per_mol": 117.7}, "rates": [{"celsius": 25, "barrier_by_ωB97M-V_kJ_per_mol": 145.0, "log10_of_the_rate_per_second_with_1_mol_per_L_of_etchant_with_its_parts_together": {"ωB97M-V": -12.6, "PBE0-D3(BJ)": -8.5, "r²SCAN-D4": -2.7, "LC-ωPBE-D3(BJ)": -16.4, "CCSD(T)": -10.2, "ωB97M-V in C-PCM": -12.3}}, {"celsius": 80, "barrier_by_ωB97M-V_kJ_per_mol": 153.3, "log10_of_the_rate_per_second_with_1_mol_per_L_of_etchant_with_its_parts_together": {"ωB97M-V": -9.8, "PBE0-D3(BJ)": -6.3, "r²SCAN-D4": -1.5, "LC-ωPBE-D3(BJ)": -13.0, "CCSD(T)": -7.8, "ωB97M-V in C-PCM": -9.6}}], "net_reaction": {"about": "That bond's reaction with the neutral reagent, between separate molecules in the continuum with no explicit water, each at 1 mol/L but for water, which is pure. The path's own products may differ from these, as by taking up water. Against eight measured equilibria, ωB97M-V's net reactions are 28 kJ/mol (109%) too favourable for the four in which HF replaces a borate's OH, and 6 (47%) off on average for the rest.", "smiles": "OO + [SiH3][SiH3] >> O + O[SiH2][SiH3]", "free_energy_at_25_C_kJ_per_mol": {"ωB97M-V": -406.1, "PBE0-D3(BJ)": -399.2, "r²SCAN-D4": -401.0, "LC-ωPBE-D3(BJ)": -406.6, "CCSD(T)": -417.8, "ωB97M-V in C-PCM": -403.6}, "energy_without_thermal_terms_by_ωB97M-V_kJ_per_mol": -423.4}, "other_saddles_or_held_points": {"about": "These are the structures' own B3LYP-D4 energies, with no thermal terms, above the reactants' complex. None is on the paths above.", "list": [{"between": ["the reactants' complex", "the products' complex"], "is_a_saddle": true, "energy_kJ_per_mol": 107.1, "changing_bonds_ang": ["Si–H 1.55", "Si–O 1.96", "H–O 1.75", "O–O 1.67", "O–H 1.04", "O–H 1.53", "O–H 1.51", "O–H 1.04"]}]}, "starts_in_the_search": 14054, "series": ["Si–H, with H or SiH₃ on the centre, in which what changes is the number of SiH₃ groups on the centre", "Si(SiH₃)–H, with H or OH on the centre, in which what changes is the number of OH groups on the centre", "Si(SiH₃)–H, with H or F on the centre, in which what changes is the number of F groups on the centre", "SiH₂(SiH₃)–H with each etchant"], "structures_ang": {"the separate cluster": ["Si 0.959 0.636 -0.232", "Si -0.959 -0.636 0.233", "H 0.786 1.385 -1.506", "H 1.211 1.614 0.860", "H 2.148 -0.247 -0.360", "H -1.225 -1.594 -0.873", "H -0.777 -1.407 1.492", "H -2.143 0.249 0.387"], "the reactants' complex": ["Si -2.670 -2.113 -0.911", "Si -1.146 -2.405 0.850", "H 0.166 -1.779 0.547", "O -0.192 0.345 -1.832", "O 1.160 -0.126 -1.747", "Cl -1.173 1.504 0.856", "O 2.538 1.403 -0.083", "O 1.080 3.497 -0.031", "O 1.533 0.553 2.102", "H -2.049 -2.522 -2.199", "H -3.135 -0.709 -1.026", "H -3.858 -2.980 -0.678", "H -0.919 -3.863 1.047", "H -1.671 -1.844 2.121", "H -0.402 0.683 -0.916", "H 1.071 -1.037 -1.406", "H 0.601 0.766 1.848", "H 0.254 3.022 0.235", "H 2.082 0.815 -0.761", "H 0.885 3.888 -0.897", "H 2.040 2.307 -0.132", "H 2.247 1.011 0.829", "H 1.558 -0.415 2.185"], "saddle 1": ["Si -1.072 0.575 3.062", "Si -1.521 -1.471 1.991", "H -0.415 -1.684 0.887", "O 1.075 -1.413 -1.864", "O 0.190 -1.517 -0.369", "Cl -1.511 1.042 -0.522", "O 2.799 0.327 -1.185", "O 1.339 2.269 -0.014", "O -0.672 -0.161 -3.314", "H -2.175 1.536 2.827", "H -0.954 0.317 4.522", "H 0.212 1.130 2.572", "H -1.321 -2.661 2.861", "H -2.827 -1.565 1.301", "H 0.406 -0.974 -2.503", "H -0.314 -0.648 -0.481", "H 0.415 1.948 -0.141", "H 2.306 1.079 -0.754", "H 1.783 -0.692 -1.617", "H 1.468 2.259 0.948", "H 3.258 0.716 -1.946", "H -1.111 0.326 -2.578", "H -1.361 -0.737 -3.683"], "the products' complex": ["Si -2.100 -1.702 -1.757", "Si -2.461 0.495 -0.994", "H -0.238 1.001 -0.845", "O -0.425 1.033 2.298", "O -1.078 1.164 -0.339", "Cl 1.385 0.440 -2.000", "O 1.896 0.018 2.003", "O 3.034 1.660 0.377", "O 1.598 -1.790 0.195", "H -1.319 -2.473 -0.752", "H -1.366 -1.724 -3.048", "H -3.412 -2.378 -1.952", "H -2.974 1.346 -2.103", "H -3.460 0.512 0.104", "H -1.052 0.440 2.740", "H -0.732 1.092 1.357", "H 0.763 -2.281 0.252", "H 0.954 0.406 2.182", "H 2.384 0.721 1.438", "H 2.558 1.388 -0.446", "H 2.793 2.590 0.517", "H 1.493 -1.189 -0.583", "H 1.759 -0.769 1.357"]}, "run_times": ["search by a learned potential (OrbMol-v2) plus a model of solvation, 4 runs (15 to 23 atoms): 177 to 1,200 s each on 16 vCPUs (AMD EPYC, Intel Xeon).", "convergence of saddles, with the descents to their ends, by B3LYP-D4 in C-PCM water, in PySCF, 2 runs (23 atoms): 505 to 704 s each on 8 vCPUs (AMD EPYC).", "relaxation of the lowest candidates by B3LYP-D4 in C-PCM water, in PySCF, 3 runs (23 atoms): 273 to 314 s each on 8 vCPUs (AMD EPYC, Intel Xeon).", "search by a learned potential (OrbMol-v2) plus a model of solvation, 2 runs (23 atoms): 324 to 381 s each on 32 vCPUs (AMD EPYC, Intel Xeon).", "vibrations by B3LYP-D4 in C-PCM water, in PySCF, 4 runs (23 atoms): 475 to 654 s each on 16 vCPUs (AMD EPYC, Intel Xeon).", "def2-TZVPD single points in PySCF, in four functionals in SMD water, and in ωB97M-V also in C-PCM and a vacuum, 11 runs (3 to 23 atoms): 18 to 725 s each on 4 vCPUs (AMD EPYC, Intel Xeon).", "search by a learned potential (OrbMol-v2) plus a model of solvation, 4 runs (3 to 9 atoms): 10 to 60 s each on 4 vCPUs (AMD EPYC).", "relaxation of the lowest candidates by B3LYP-D4 in C-PCM water, in PySCF, 6 runs (3 to 15 atoms): 16 to 277 s each on 4 vCPUs (AMD EPYC, Intel Xeon).", "vibrations by B3LYP-D4 in C-PCM water, in PySCF, 6 runs (3 to 15 atoms): 7 to 371 s each on 4 vCPUs (AMD EPYC, Intel Xeon)."]}